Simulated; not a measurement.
{"formula": "KTaO3", "space_group": "Pm-3m", "property": "relaxed structure and ground state", "method": {"name": "r²SCAN", "program": "ABINIT 10.8.3", "in_general": "The crystal is relaxed with density functional theory in ABINIT, a plane-wave PAW code, using r²SCAN, a meta-GGA functional, with spin. DFT starts from a learned potential's guess (PET-MAD or PET-OMat) where that lies near the starting structure, and from the starting structure too where the guess goes far. A few collinear magnetic orders are tried wherever a moment survives, and the relaxation keeps the starting symmetry unless such an order lowers it. All this is at 0 K, for perfectly ordered crystals, without zero-point energy, spin–orbit coupling, a Hubbard U or long-range dispersion forces. ABINIT's PAW files are the JTH set, which was made with PBE.", "caveats": ["With this program's PAW files, the formation energies of some oxides, nitrides and fluorides lay 0.04 to 0.07 eV per atom from another program's in tests."]}, "values": {"volume_Å3_per_atom": 12.71, "density_g_per_cm3": 7.0, "formation_energy_eV_per_atom": -2.922, "band_gap_eV": 2.61, "least_direct_gap_eV": 3.26, "magnetic_order": "none"}, "structure": {"cell": {"a": 3.991}, "sites": [["K", "1a", 0, 0, 0], ["Ta", "1b", 0.5, 0.5, 0.5], ["O", "3c", 0, 0.5, 0.5]], "relaxed_in": "r²SCAN", "starting_structure": "a measured one from the Crystallography Open Database", "before_relaxation": {"space_group": "Pm-3m", "cell": {"a": 3.988}, "sites": [["K", "1a", 0, 0, 0], ["Ta", "1b", 0.5, 0.5, 0.5], ["O", "3c", 0, 0.5, 0.5]]}}, "measured": ["Measured at 298 K: a = 3.988 Å (Zhurova et al., Acta Crystallographica B, 2000; COD 2102087). The relaxed volume is 0.2% larger."], "notes_on_the_results": {"notes": ["Relaxed KTaO₃: space group Pm-3m, 5 atoms in the primitive cell, 12.71 Å³ per atom, 7.00 g/cm³", "Neighbours: K has 12 O at 2.82 Å [KO₁₂ cuboctahedron]. Ta has 6 O at 2.00 Å [TaO₆ octahedron]. O has 2 Ta at 2.00 Å (180° apart) and 4 K at 2.82 Å. The shortest K–Ta distance is 3.46 Å, K–K 3.99 Å and Ta–Ta 3.99 Å.", "Formation energy: −2.922 eV per atom, from bcc K (space group Im-3m), bcc Ta (space group Im-3m) and O₂ molecules.", "Magnetism: no moments survive from a start with parallel spins.", "Band gap (r²SCAN): 2.61 eV, indirect, from R to Γ. The least direct gap is 3.26 eV, at Γ."]}, "run_times": {"this_calculation": ["ABINIT, r²SCAN single point, 2 runs (5 atoms): 54 s (500 k-points) and 59 s (5×5×5 k-mesh, spin-polarised, light settings) on 16 vCPUs (AMD EPYC).", "The learned potential PET-OMat, finite-difference Hessian to precondition DFT's relaxation (5 atoms): 10 s on 4 vCPUs (AMD EPYC).", "ABINIT, r²SCAN relaxation (5 atoms, 5×5×5 k-mesh, 2 steps): 63 s on 16 vCPUs (AMD EPYC).", "ABINIT, r²SCAN single point with band energies (5 atoms, 128 k-points, bands at 49 k-points): 60 s on 16 vCPUs (AMD EPYC).", "Together these used 64 vCPU-minutes."]}}